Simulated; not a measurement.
{"formula": "Zn3GaAlSe6", "space_group": "R3", "property": "lattice thermal conductivity", "of": {"temperature_K": 300}, "method": {"name": "the phonons' Boltzmann equation with three-phonon, four-phonon and isotope scattering, and wave-like tunnelling between branches, on forces from r²SCAN", "program": "The DFT code, phono3py 4.13 and FourPhonon 1.3, with our own scripts for the force constants", "known_error": "In our test of r²SCAN near 300 K on 44 crystals that are bonded in three dimensions, it lay typically 13% above single crystals' measured values and 50% above polycrystals', and one in ten was off by a factor of 2."}, "notes": ["Ga and Al are ordered here on sites with like surroundings, over which a real sample may mix them at random. The conductivity is the ordered model's. Scattering by disorder is left out, so the disordered alloy's may be several times lower, above all where it mixes unlike masses.", "The conductivity is a mean over directions, for the perfect lattice as it is at 0 K, whether or not that survives to this temperature.", "The force constants were fitted to the forces in 128 randomly displaced supercells, with Born charges found by perturbation theory with r²SCAN.", "The strongest bonds set the cubic forces' share, which says little of a loosely held atom.", "The carriers' medians are weighted by the heat that each mode carries, and that of the free path needn't be the product of the other two. These medians follow whichever modes still carry the heat, so more scattering can raise them.", "Branches are counted from the lowest at each wavevector.", "The phonons' mesh has 729 wavevectors, and a listed mode's share of the heat is that of all its equivalent wavevectors together. The modes nearest Γ also stand for the longer waves that the mesh misses, so their shares, and those of the lowest frequencies, depend on the mesh.", "Tunnelling between branches is in the conductivity, and is left out of the shares of the heat and of the medians.", "An element's sites are numbered in the order in which the structure lists them.", "Wavevectors q are in the reciprocal axes of the conventional cell.", "The remaining notes are on the crystal's structure and ground state.", "The gap in r²SCAN is typically 20 to 30% too narrow, by our tests."], "values": {"conductivity_W_per_m_K": 6.5, "conductivity_by_axis_W_per_m_K": {"a": 6.2, "b": 6.2, "c": 7.1}, "isotopically_pure_conductivity_W_per_m_K": 6.6, "conductivity_in_100_nm_grains_W_per_m_K": 2.8, "conductivity_by_axis_within_one_100_nm_grain_W_per_m_K": {"a": 2.6, "b": 2.6, "c": 3.0}, "frequency_below_which_heat_is_carried_in_100_nm_grains_cm-1": {"50%": 46, "90%": 83}, "percent_of_heat_by_the_lowest_three_branches_in_100_nm_grains": 80, "lattice_thermal_diffusivity_mm2_per_s": 4.0, "isochoric_heat_capacity_MJ_per_m3_K": 1.62, "heat_carriers": {"median_free_path_nm": 140, "median_speed_km_per_s": 2.1, "median_lifetime_ps": 62, "percent_of_heat_capacity_that_carries_half_the_heat": 0.6}, "frequency_below_which_heat_is_carried_cm-1": {"50%": 34, "90%": 58}, "percent_of_heat_by_frequency_cm-1": {"0 to 20": 19, "20 to 30": 24, "30 to 40": 18, "40 to 50": 19, "50 to 60": 11, "60 to 70": 3, "70 to 80": 1, "over 80": 5}, "percent_of_heat_by_branch": {"1": 33, "2": 33, "3": 25, "4": 2, "5": 1, "6": 0, "7 to 33": 5}, "modes_that_carry_the_most_heat": [{"branch": 3, "at": "q = (1/9, 0, 0)", "equivalent_wavevectors": 6, "frequency_cm-1": 24, "speed_km_per_s": 3.8, "lifetime_ps": 110, "percent_of_heat": 5.9}, {"branch": 2, "at": "q = (1/9, 0, 0)", "equivalent_wavevectors": 6, "frequency_cm-1": 14, "speed_km_per_s": 2.2, "lifetime_ps": 280, "percent_of_heat": 5.2}, {"branch": 1, "at": "q = (1/9, 0, 0)", "equivalent_wavevectors": 6, "frequency_cm-1": 14, "speed_km_per_s": 2.2, "lifetime_ps": 270, "percent_of_heat": 4.8}, {"branch": 3, "at": "q = (0, 1/9, 1/3)", "equivalent_wavevectors": 6, "frequency_cm-1": 34, "speed_km_per_s": 3.8, "lifetime_ps": 65, "percent_of_heat": 3.0}, {"branch": 3, "at": "q = (1/9, 0, 1/3)", "equivalent_wavevectors": 6, "frequency_cm-1": 34, "speed_km_per_s": 3.8, "lifetime_ps": 62, "percent_of_heat": 2.9}, {"branch": 1, "at": "q = (1/9, 0, 1/3)", "equivalent_wavevectors": 6, "frequency_cm-1": 18, "speed_km_per_s": 2.2, "lifetime_ps": 170, "percent_of_heat": 2.6}, {"branch": 1, "at": "q = (0, 1/9, 1/3)", "equivalent_wavevectors": 6, "frequency_cm-1": 19, "speed_km_per_s": 2.1, "lifetime_ps": 170, "percent_of_heat": 2.5}, {"branch": 2, "at": "q = (1/9, 0, 1/3)", "equivalent_wavevectors": 6, "frequency_cm-1": 22, "speed_km_per_s": 2.5, "lifetime_ps": 100, "percent_of_heat": 2.2}], "heat_capacity_weighted_anharmonic_linewidth_percent_of_frequency": 1.3, "cubic_forces_at_classical_thermal_displacements_percent_of_harmonic": 19, "four_phonon_percent_of_heat_carrying_phonons_scattering": 8, "tunnelling_percent_of_conductivity": 2}, "structure": {"cell": {"a": 6.867, "c": 19.354}, "sites": [["Zn", "9b", 0.0057, 0.3154, 0], ["Ga", "3a", 0, 0, 0.1647], ["Al", "3a", 0, 0, 0.5006], ["Se", "3a", 0, 0, 0.2907], ["Se", "3a", 0, 0, 0.6261], ["Se", "3a", 0, 0, 0.9478], ["Se", "9b", 0.0005, 0.3363, 0.127]], "relaxed_in": "r²SCAN", "starting_structure": "a calculated one, made by putting other elements into a structure from the Materials Project or the Crystallography Open Database and relaxing it with the learned potential PET-OMat"}, "ground_state": {"method": "r²SCAN", "program": "dft", "energy_above_hull_meV_per_atom": 22, "magnetic_order": "none"}, "notes_on_the_results": {"notes": ["The conductivity would be 9% higher without four-phonon scattering, and 1% lower in the relaxation-time approximation.", "Our own correction for the longest sound waves, which phono3py's mesh samples poorly, gives 16% of the conductivity.", "The grains' walls are taken to scatter every phonon. The conductivity in grains includes 0.10 W/(m K) of tunnelling, which was calculated again with the walls' scattering added to the modes' widths. The values by axis within one grain include tunnelling.", "By the fitted force constants, the lowest optical mode at Γ is 57 cm⁻¹, moving the atoms mostly perpendicular to c, with 57% of its kinetic energy on Se (37% on Se4 and 12% on Se3), 27% on Zn and 13% on Ga; and the lowest mode of the waves that double the cell, at q = (0, 0, 3/2), is 43 cm⁻¹, moving the atoms mostly perpendicular to c, with 52% of its kinetic energy on Se (20% on Se3 and 15% on Se2) and 47% on Zn. A mode can be low because its atoms are heavy, so these shares needn't show which atom is held most loosely.", "A separate calculation of its harmonic spectrum, by frozen waves, found no imaginary mode at its own wavevectors."]}, "run_times": {"this_property": ["Drawing of randomly displaced supercells: 2 s on 4 vCPUs (AMD EPYC).", "r²SCAN single point, 118 runs: from 8 s (33 atoms, 12 k-points) to 30 s (55 atoms, 9 k-points) on 16 vCPUs (AMD EPYC), summing to 32 min.", "r²SCAN single point, 14 runs (33 atoms, 9 k-points): 23 to 32 s each on 4 vCPUs (AMD EPYC), summing to 6.4 min.", "r²SCAN DFPT permittivity and Born charges with their ground state (11 atoms, 4×4×4 k-mesh, further k-points of its own for the field's response): 50 s on 16 vCPUs (AMD EPYC).", "phono3py and FourPhonon, phonon Boltzmann transport with three-phonon scattering and randomly sampled four-phonon processes, after a fit of force constants to given forces (11 atoms, 729 three-phonon q-points): 4.2 min on 16 vCPUs (AMD EPYC).", "Together these used 10 vCPU-hours."]}}